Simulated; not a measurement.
{"formula": "C19H15N2P", "space_group": "P-1", "property": "band gap", "method": {"name": "HSE06, without phonons or spin–orbit coupling, but for the values that name the coupling", "program": "dft", "known_error": ""}, "notes": ["HSE06's band edges were sought on its k-mesh, at points where the ground state's bands lie at or near their edges, and where its own levels pointed to a narrower gap. So a place that symmetry doesn't fix is usually taken from those bands, and is only rough.", "Coordinates of k are in the reciprocal axes of the conventional cell."], "values": {"band_gap_eV": 3.7, "gap_type": "indirect", "valence_top_at": "Γ", "conduction_bottom_at": "zone-boundary point k = (0.5, 0, 0)", "least_direct_gap_eV": 3.74, "least_direct_gap_at": "near k = (0.35, −0.05, 0.15)", "band_gap_with_spin_orbit_eV": 3.7}, "structure": {"cell": {"a": 8.323, "b": 9.417, "c": 10.979, "alpha": 94.49, "beta": 111.46, "gamma": 107.1}, "sites": [["C", "2i", -0.0031, 0.2767, 0.4495], ["C", "2i", 0.0299, 0.181, 0.6494], ["C", "2i", 0.0422, 0.4683, 0.1624], ["C", "2i", 0.0641, 0.8373, 0.487], ["C", "2i", 0.0733, 0.8009, 0.9262], ["C", "2i", 0.1019, 0.6627, 0.9199], ["C", "2i", 0.0984, 0.1911, 0.1493], ["C", "2i", 0.1481, 0.4062, 0.5204], ["C", "2i", 0.1841, 0.3119, 0.7226], ["C", "2i", 0.2126, 0.4601, 0.2382], ["C", "2i", 0.2432, 0.322, 0.232], ["C", "2i", 0.2474, 0.4275, 0.6585], ["C", "2i", 0.2797, 0.3261, 0.8615], ["C", "2i", 0.3924, 0.0271, 0.3425], ["C", "2i", 0.3898, 0.8802, 0.3125], ["C", "2i", 0.4509, 0.0396, 0.8282], ["C", "2i", 0.4519, 0.8933, 0.8002], ["C", "2i", 0.4704, 0.1414, 0.2861], ["C", "2i", 0.4698, 0.8471, 0.2279], ["H", "2i", 0.0118, 0.9053, 0.2977], ["H", "2i", 0.022, 0.5768, 0.1665], ["H", "2i", 0.0754, 0.7351, 0.6574], ["H", "2i", 0.1197, 0.0831, 0.1418], ["H", "2i", 0.1848, 0.9028, 0.9916], ["H", "2i", 0.1823, 0.9385, 0.5442], ["H", "2i", 0.1911, 0.4936, 0.4692], ["H", "2i", 0.235, 0.6563, 0.9796], ["H", "2i", 0.3244, 0.5614, 0.3043], ["H", "2i", 0.3285, 0.7935, 0.3577], ["H", "2i", 0.3359, 0.0543, 0.4124], ["H", "2i", 0.3894, 0.0659, 0.8946], ["H", "2i", 0.3905, 0.8055, 0.8445], ["H", "2i", 0.4606, 0.5668, 0.8314], ["H", "2i", 0.47, 0.7332, 0.2054], ["P", "2i", 0.4738, 0.3297, 0.3411], ["N", "2i", 0.3619, 0.3378, 0.975], ["N", "2i", 0.4003, 0.5549, 0.7301]], "relaxed_in": "r²SCAN+rVV10", "starting_structure": "a measured one from the Crystallography Open Database"}, "ground_state": {"method": "r²SCAN+rVV10", "program": "dft", "energy_above_hull_meV_per_atom": 214, "band_gap_eV": 2.94, "magnetic_order": "none"}, "notes_on_the_results": {"notes": ["Spin–orbit coupling doesn't change the gap in r²SCAN on this structure, and so is taken not to change HSE06's.", "The remaining notes are on the crystal's structure and ground state.", "Its volume ends 6% smaller than in the measured structure from which it began. The calculation leaves out thermal and zero-point expansion."]}, "run_times": {"this_property": ["HSE06 single point with band energies (74 atoms, 12 k-points, bands at 7 k-points): 25 s on 32 vCPUs (AMD EPYC).", "r²SCAN single point, 2 runs (74 atoms): 15 s (12 k-points) and 63 s (60 k-points) on 16 vCPUs (Intel Xeon).", "r²SCAN single point with band energies, 3 runs (74 atoms, 12 k-points): from 17 s (bands at 15 k-points) to 37 s (bands at 44 k-points) on 16 vCPUs (Intel Xeon), summing to 86 s.", "r²SCAN+SOC single point with band energies (74 atoms, 12 k-points, with a search for the band edges over many further k-points): 54 s on 16 vCPUs (Intel Xeon).", "Together these used 71 vCPU-minutes.", "Of these, the runs added for a study of the band edges with spin–orbit coupling (methods run: r²SCAN, r²SCAN+SOC) used 58 vCPU-minutes.", "A calculation may also rest on runs that weren't added for it."]}}